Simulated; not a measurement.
{"formula": "Ca2Au7Zn12", "space_group": "P-3", "property": "plasma frequency and Fermi velocity", "method": {"name": "r²SCAN", "program": "The DFT code and BoltzTraP2 26.3.1", "known_error": "In our tests on 28 metals, its plasma frequencies missed the measured ones by 13% in the median and were mostly too high, most of all in the magnets Fe and FeSn, at 1.7 and 2.6 times the measured."}, "notes": ["BoltzTraP2 interpolated the bands from 6938 irreducible k-points. The sums over the Fermi surface are at 300 K, without spin–orbit coupling. The plasma frequency is Drude's, unscreened. All electrons are taken to have one mean free path λ, which isn't calculated. Correlations that make electrons heavier are left out."], "caution": "The crystal's structure or ground state is in some doubt; see the notes after the results.", "structure": {"cell": {"a": 10.392, "c": 4.075}, "sites": [["Ca", "2d", "1/3", "2/3", 0.2517], ["Au", "1a", 0, 0, 0], ["Au", "6g", 0.1271, 0.4127, 0.7479], ["Zn", "6g", 0.0463, 0.613, 0.7523], ["Zn", "6g", 0.1158, 0.8518, 0.2557]], "relaxed_in": "r²SCAN", "starting_structure": "a calculated one from the Alexandria database"}, "values": {"plasma_frequency_eV": 5.07, "rms_fermi_velocity_1e5_m_per_s": 7.51, "resistivity_times_mean_free_path_1e-16_ohm_m2": 15.3, "lowest_plasma_frequency_eV": 4.54, "highest_plasma_frequency_eV": 6.0, "resistivity_times_mean_free_path_along_best_axis_1e-16_ohm_m2": 11.1, "resistivity_times_mean_free_path_along_worst_axis_1e-16_ohm_m2": 19.0}, "ground_state": {"method": "r²SCAN", "program": "dft", "energy_above_hull_meV_per_atom": 31, "magnetic_order": "none"}, "notes_on_the_results": {"notes": ["The plasma frequency is 4.54 eV in the ab plane and 6.00 along c, with a root mean square of 5.07. On their own k-mesh, these sums have 0.32 states per eV and atom at the Fermi level.", "The resistivity times λ is 19.0 × 10⁻¹⁶ Ω m² in the ab plane and 11.1 along c, with a harmonic mean of 15.3.", "The remaining notes are on the crystal's structure and ground state.", "The crystal lies 31 meV per atom above another structure of this formula, one built by analogy with a form of Ca₂Au₇Cd₁₂, in space group P-6."]}, "run_times": {"this_property": ["r²SCAN single point with band energies, 22 runs (21 atoms, 144 k-points): from 33 s (bands at 50 k-points) to 3.0 min (bands at 771 k-points) on 16 vCPUs, summing to 41 min.", "BoltzTraP2, band interpolation and Boltzmann transport, 5 runs (21 atoms, 10 bands): from 8 s (50 irreducible k-points) to 33 s (2,146 irreducible k-points) on 4 vCPUs (AMD EPYC), summing to 77 s.", "BoltzTraP2, band interpolation and Boltzmann transport (21 atoms, 10 bands, 6,938 irreducible k-points): 2.2 min on 32 vCPUs (AMD EPYC).", "Together these used 12 vCPU-hours."]}}